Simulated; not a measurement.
{"formula": "Sc4MgO", "space_group": "C2/c", "property": "vacancy", "of": {"defect": "Mg vacancy", "charge": 0}, "method": {"name": "r²SCAN supercell, relaxed in a fixed cell", "program": "dft", "known_error": "In 25 pure metals the vacancy's energy was 0.3 eV from the measured one on average and up to 1.1 eV off; no alloy or metallic compound was checked, and of magnetic compounds only two oxides, whose O vacancies were 0.3 and 0.9 eV too high."}, "notes": ["It is in a ferromagnetic supercell of 72 atoms that repeats every 11.7 Å.", "In the compound the chemical potential of Mg is at most its element's, and wherever it is lower, the vacancy costs less by as much."], "caution": "The crystal's structure or ground state is in some doubt; see the notes after the results.", "structure": {"cell": {"a": 14.339, "b": 5.546, "c": 6.218, "beta": 104.82}, "sites": [["Sc", "8f", 0.1066, 0.0739, 0.9415], ["Sc", "8f", 0.2039, 0.4322, 0.6688], ["Mg", "4e", 0, 0.4179, 0.25], ["O", "4c", 0.25, 0.25, 0]], "relaxed_in": "r²SCAN", "starting_structure": "a calculated one from the Alexandria database"}, "values": {"formation_energy_with_its_atom_put_in_its_element_eV": 1.88, "the_same_with_no_atom_moved_eV": 2.0, "element_as": "hcp Mg (space group P6_3/mmc)", "change_of_net_moment_muB": -3.7}, "ground_state": {"method": "r²SCAN", "program": "dft", "energy_above_hull_meV_per_atom": 67, "magnetic_order": "ferromagnetic", "kind_of_order_is_decided_in_this_method": false}, "notes_on_the_results": {"notes": ["Relaxing moves the nearest atoms: 10 Sc by between 0.05 Å inwards and 0.05 Å outwards; 2 Mg by 0.02 Å outwards.", "A learned potential (PET-OMat) gave DFT its first guess, and found no other low minimum by pushing the atoms around this vacancy.", "The remaining notes are on the crystal's structure and ground state.", "The magnetic order is undecided, since the lowest states are too close to rank with confidence. DFT often gives a metal weak moments that the real one lacks, so this one's may not be real."]}, "run_times": {"this_property": ["The learned potential PET-OMat, relaxations of a supercell with a vacancy (71 atoms, 1 defect position): 36 s on 16 vCPUs (AMD EPYC).", "r²SCAN relaxation in a fixed cell, 2 runs (12 k-points, spin-polarised): 3.8 min (72 atoms, 4 steps) and 8.0 min (71 atoms, 6 steps) on 16 vCPUs (AMD EPYC).", "r²SCAN single point, 3 runs (spin-polarised): from 3.2 min (12 atoms, 600 k-points) to 28 min (71 atoms, 100 k-points) on 16 vCPUs (AMD EPYC), summing to 34 min.", "r²SCAN single point (12 atoms, 72 k-points, spin-polarised): 36 s on 4 vCPUs (AMD EPYC).", "Together these used 12 vCPU-hours.", "Its runs, timed or not, include those on the perfect crystal, but not any shared ones behind its element's energy."]}}